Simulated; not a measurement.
{"formula": "Ba2YRuO6", "space_group": "Fm-3m", "property": "magnetic ground state among collinear orders", "method": {"name": "r²SCAN", "program": "dft", "known_error": "On insulators without a U in our tests, it told rightly whether a magnet has a net moment or is an antiferromagnet in 124 of 135, missed measured ordered moments by 0.4 μB on average, and gave an order to 9 of 22 that really have none. Its competing phases and elements may have used any of our builds. Put on one zero, their energies agreed within 0.13 meV per atom in nine of ten, but about one magnetic run in fifty ended in another state."}, "notes": ["The moments are spins alone, and a site's is that within a sphere whose radius is about 0.4 of its atom's shortest bond. That holds only a third to three quarters of a 4d or 5d ion's spin."], "caution": "Some of these results are doubtful; see the notes after them.", "structure": {"cell": {"a": 8.349}, "sites": [["Ba", "8c", 0.25, 0.25, 0.25], ["Y", "4a", 0, 0, 0], ["Ru", "4b", 0.5, 0.5, 0.5], ["O", "24e", 0.2658, 0, 0]], "relaxed_in": "r²SCAN", "starting_structure": "a guess, made by putting other elements into a known structure and scaling its cell"}, "values": {"magnetic_order": "antiferromagnetic", "kind_of_order_is_decided_in_this_method": true, "net_moment_μB_per_formula_unit": 0.0, "site_moments_μB": {"Ru": [1.57, -1.57], "O": [0.1, -0.1]}, "list_of_orders": [{"order": "the ground state's order (spins opposed in 2/3 of the Ru–Ru pairs at 5.91 Å)", "energy_meV_per_magnetic_atom": -48}, {"order": "spins opposed in half of the Ru–Ru pairs at 5.91 Å", "energy_meV_per_magnetic_atom": -38}, {"order": "spins opposed in 1/3 of the Ru–Ru pairs at 5.91 Å", "energy_meV_per_magnetic_atom": -26}, {"order": "parallel spins", "energy_meV_per_magnetic_atom": 0}]}, "measured": ["The measured magnetic order is antiferromagnetic, in a type I fcc pattern, by neutron diffraction, at low temperature (quoted by Thompson et al., Physical Review B, 2016).", "The measured ordered moment of its Ru atoms is 2.05 μB, at 1.8 K, by polarised neutron scattering, on a powder (Nilsen et al., Physical Review B, 2015).", "Another published value of the ordered moment of its Ru atoms is 2.56 μB, at 5 K, by neutron diffraction, on a powder (Paddison et al., npj Quantum Materials, 2024).", "A real order can be non-collinear, or repeat over a longer distance than any of the few arrangements that are calculated.", "An ordered moment that is measured by neutrons includes the orbital part, and in an antiferromagnet is lowered by zero-point fluctuations of the spins, while a calculated one is the spin within a sphere."], "ground_state": {"method": "r²SCAN", "program": "dft", "energy_above_hull_meV_per_atom": 0}, "notes_on_the_results": {"notes": ["By their coarse meshes of k-points, the list's energies can be several meV off.", "The crystal's relaxation began in space group P2_1/c with 20 atoms in the primitive cell, and ended within 0.03 Å of the higher symmetry of space group Fm-3m.", "Spins are opposed in 2/3 of the Ru–Ru pairs at 5.90 Å and in none at 8.35 Å. The spins form alternating (001) layers, 4.2 Å apart.", "This is the lowest state found from six collinear starts. The list's distances and energies, per Ru, are from rougher runs with fewer k-points, on the structure relaxed from parallel spins. With the two compared states relaxed and with the full k-points, this state lies 48 meV per Ru below parallel spins. The list leaves out the state without moments, which lies at +898.", "Without a U, the gap in r²SCAN of a compound with moments on an open d shell can be several times too narrow.", "The ground state leaves out spin–orbit coupling, which is strong on Ru, and can change or remove the moments, and with them the order and any gap."]}}